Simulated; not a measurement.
{"formula": "RbRhF4", "space_group": "I4/mcm", "property": "spin–orbit splittings at the band edges", "method": {"name": "r²SCAN with spin–orbit coupling", "program": "dft", "known_error": "In our tests on 11 semiconductors with no atom heavier than tellurium, r²SCAN's split-off energies were typically 5% under the measured ones (in Carrier and Wei, arXiv:cond-mat/0403409), while its gaps are usually too narrow, and its spin splittings have had only one test against measurement (Sakano et al., arXiv:1205.3005)."}, "notes": ["The bands, and so the gap, were made self-consistent with spin–orbit coupling, with no atom moved.", "The crystal has an inversion, which with time reversal keeps every level twofold, so no band's spins are split.", "Coordinates of k are in the reciprocal axes of the conventional cell."], "caution": "The crystal's structure or ground state is in some doubt; see the notes after the results.", "values": {"r²SCAN_gap_without_the_coupling_eV": 1.04, "r²SCAN_gap_with_the_coupling_eV": 0.97, "valence_top_at": "Γ", "conduction_bottom_at": "zone-boundary point k = (0, 0, 1)", "valence_spin_splitting_meV": 0, "valence_spin_splitting_coefficient_α_eV_Å": 0, "conduction_spin_splitting_meV": 0, "conduction_spin_splitting_coefficient_α_eV_Å": 0}, "structure": {"cell": {"a": 5.333, "c": 13.088}, "sites": [["Rb", "4b", 0, 0.5, 0.25], ["Rh", "4c", 0, 0, 0], ["F", "8f", 0, 0, 0.1502], ["F", "8h", 0.1667, 0.6667, 0]], "relaxed_in": "r²SCAN", "starting_structure": "a calculated one, made by putting other elements into a structure from the Materials Project or the Crystallography Open Database and relaxing it with the learned potential PET-OMat"}, "ground_state": {"method": "r²SCAN", "program": "dft", "energy_above_hull_meV_per_atom": 14, "magnetic_order": "none"}, "notes_on_the_results": {"notes": ["Without the coupling, neither edge is a threefold level that lies clear of the other bands, so no split-off energy is given.", "The remaining notes are on the crystal's structure and ground state.", "Another structure of this formula, one from Alexandria in space group C2/c, lies 13 meV per atom below the crystal.", "In our tests on compounds of Rh, Ir, Pd, Pt or Au with oxygen or a halogen, so narrow a gap in r²SCAN was typically 45 to 65% narrower than HSE06's, which may itself be too wide."]}, "run_times": {"this_property": ["r²SCAN+SOC single point with band energies (12 atoms, 75 k-points, with a search for the band edges over many further k-points): 14 s on 16 vCPUs (Intel Xeon)."]}}